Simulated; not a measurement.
{"material": "Zr₅Si₃ on GaSb(110)", "family": "semiconductors under one contact", "design": {"semiconductor": "GaSb", "face": "(110)", "contact": "Zr5Si3"}, "name": "Zr₅Si₃ on GaSb(110)", "semiconductor": "GaSb", "semiconductor_face": "(110)", "contact": "Zr5Si3", "contact_structure": "Mn₅Si₃ type", "contact_space_group": "P6_3/mcm", "spin": "none, so any magnetic order is left out", "terminating_element": null, "segregated_element": null, "method": "Periodic cells of alternating semiconductor and contact, each with two interfaces and its own orientation of the contact, which takes the strain. The learned potential PET-MAD chose each cell's endings and arrangement. Our DFT code then relaxed all but the semiconductor's middle in r²SCAN (PAW, 480 eV). A barrier joins r²SCAN's Fermi level to the bulk's HSE06 band edges through the electrostatic potential in that middle, with spin–orbit coupling in the valence edge. It and the interface energy are means of the cell's two interfaces. The interface energy is against the bulk semiconductor and the strained contact, whose strain energy is the learned potential's, at the chemical potentials given, which are in the middle of any range that is left free, and against the pure element for any added atoms. That with no reservoir has each cell at the potentials that favour it least, of those that the two crystals allow. A relaxation has settled once its forces are under 0.12 eV/Å and the next step promises under 0.03 eV, or once they are under 0.35 eV/Å and two steps have gained under 0.03 eV.", "check_against_measurements": {"summary": "The calculated electron barriers were compared with 84 published values, for cleanly laid metals and a few silicides on 16 semiconductors, and their difference between two semiconductors under one contact was 0.42 eV off (root mean square), or 0.38 eV without two partly finished cases. Diamond, SiC, GaN and ZnO were then set aside, as their barriers had been 0.6 to 1.2 eV off in separate checks of changing the contact, and on the other eleven it was 0.30 eV off, against 0.58 eV for predicting none, with barriers that were 0.16 eV too low on average, and nearly 0.4 eV on ZnS, ZnTe and CdTe. The difference between two contacts on one III–V crystal was worse than predicting none, and so was that between two nitrides or other such compounds on Si or Ge. On Ge, counting a later comparison, six of the seven contacts that were calculated under 0.35 eV measure 0.49 to 0.60. The ordered alloys, InAs, GaSb, AlSb, AlP, BP, BAs, BeTe, CdSe, the polar faces of CdS, compound contacts on any of these but Si and Ge, hole barriers, interface energies and the effect of changing the face are unchecked.", "properties": {"electron barrier": {"bar": "missed, with an error in a change of 0.42 eV, against a bar of 0.40 and 1.50 for predicting no change, once two partly finished cases are counted", "least_change_taken_as_resolved": "0.45 eV"}}, "failed": {"a barrier's change between two contacts on one III–V crystal": "an error in a change of 0.22 eV, against a bar of 0.40 and 0.17 for predicting no change", "a barrier's change between two nitrides or other such compounds on Si or Ge": "an error in a change of 0.36 eV, against a bar of 0.40 and 0.26 for predicting no change"}}, "notes": ["every interface is clean and at 0 K; the search lets the outer 3 to 4 Å of each crystal mix, which for a reactive metal can take up most or all of the contact, as that may be only 11 Å thick", "the search is short and can miss the lowest arrangement, and the barriers have no image lowering or band bending", "the k-mesh is shifted to leave out the zone's centre, so states at a band's very edge aren't sampled; a negative barrier means that the Fermi level lies in the band, and its size is rough", "VASP supplied the band edges' small steps from the k-mesh to the true extrema, and the spin–orbit shift"], "caution": "Some of these results are doubtful; see the notes after them.", "electron_barrier_eV": 0.22, "hole_barrier_eV": 0.32, "hse06_band_gap_eV": 0.54, "interface_energy_J_per_m2": 0.88, "interface_energy_with_no_reservoir_J_per_m2": 1.13, "values_are": "means over the cells", "cells_without_a_result": 0, "barrier_standard_error_eV": 0.18, "barrier_standard_error_is": "from the difference between a cell's two interfaces", "chemical_potentials_against_the_elements_eV": {"Ga": -0.23, "Sb": -0.23, "Zr": -0.7, "Si": -1.17}, "cells": [{"contact_face": "(10-10)", "contact_strains_percent": [-4.7, -6.1], "area_angstrom2": 79.8, "formula": "Ga36Sb36Si23Zr42", "electron_barrier_eV": 0.22, "hole_barrier_eV": 0.32, "interface_energy_J_per_m2": 0.88, "rough_electron_barriers_at_the_semiconductors_upper_and_lower_faces_from_the_field_in_its_middle_eV": [0.4, 0.03], "depth_of_the_deepest_atom_whose_bonding_differs_from_the_bulks_angstrom": 4.2, "k_mesh": [4, 4, 1], "largest_force_eV_per_angstrom": 0.048, "relaxation_settled": true, "thickest_mixed_layer_angstrom": 2.6, "contact_atoms": 65, "contact_atoms_over_3.6_angstrom_from_the_semiconductors": 39, "structure_from_the_learned_potential": {"lattice_angstrom": [[4.336, 6.132, 0.0], [-8.672, 6.132, 0.0], [-0.134, 1.412, 39.815]], "species": ["Zr", "Zr", "Zr", "Zr", "Si", "Si", "Si", "Si", "Si", "Si", "Si", "Si", "Zr", "Zr", "Zr", "Zr", "Zr", "Zr", "Zr", "Zr", "Ga", "Sb", "Zr", "Ga", "Ga", "Sb", "Ga", "Sb", "Ga", "Ga", "Sb", "Sb", "Sb", "Ga", "Sb", "Sb", "Ga", "Ga", "Ga", "Sb", "Sb", "Sb", "Sb", "Ga", "Ga", "Ga", "Sb", "Sb", "Sb", "Ga", "Ga", "Ga", "Sb", "Sb", "Sb", "Ga", "Ga", "Ga", "Sb", "Sb", "Sb", "Ga", "Ga", "Ga", "Sb", "Sb", "Sb", "Ga", "Ga", "Ga", "Sb", "Sb", "Sb", "Ga", "Ga", "Ga", "Sb", "Ga", "Sb", "Ga", "Ga", "Sb", "Ga", "Ga", "Sb", "Sb", "Sb", "Zr", "Ga", "Sb", "Sb", "Sb", "Ga", "Zr", "Zr", "Zr", "Ga", "Si", "Si", "Si", "Zr", "Zr", "Zr", "Zr", "Zr", "Zr", "Zr", "Zr", "Zr", "Si", "Si", "Si", "Si", "Si", "Si", "Si", "Si", "Zr", "Zr", "Zr", "Zr", "Zr", "Zr", "Zr", "Zr", "Zr", "Zr", "Zr", "Zr", "Si", "Si", "Si", "Si", "Zr", "Zr", "Zr", "Zr"], "cartesian_positions_angstrom": [[-4.45, 8.8, -17.262], [2.057, 4.205, -17.266], [-2.291, 7.239, -17.202], [-0.119, 5.725, -17.201], [0.118, 8.394, -16.759], [-0.315, 3.034, -16.752], [-4.754, 6.188, -16.7], [-4.201, 11.473, -16.694], [-6.39, 8.33, -15.422], [-2.528, 9.22, -15.386], [1.84, 6.128, -15.284], [-1.999, 5.359, -15.123], [-2.268, 2.698, -14.849], [-4.439, 4.237, -14.802], [-6.642, 5.747, -14.606], [-0.122, 1.146, -14.56], [0.448, 4.136, -14.313], [-5.003, 10.305, -14.315], [-0.567, 7.341, -14.202], [-3.93, 7.283, -14.153], [-2.531, 9.602, -12.964], [-6.473, 8.209, -12.468], [-2.227, 4.698, -12.391], [-5.003, 5.29, -12.299], [-4.11, 12.035, -12.121], [-2.087, 1.589, -12.116], [0.375, 5.836, -11.986], [-2.081, 7.412, -11.546], [-6.452, 9.065, -9.902], [-2.159, 3.034, -9.836], [-4.365, 4.631, -9.809], [-4.314, 10.737, -9.804], [0.061, 4.543, -9.715], [-2.149, 9.197, -9.585], [2.17, 7.678, -7.637], [-6.502, 7.667, -7.634], [-4.329, 12.255, -7.604], [-4.347, 6.146, -7.576], [0.008, 6.134, -7.568], [-2.165, 7.626, -7.507], [-4.336, 4.599, -5.42], [-4.336, 10.731, -5.42], [0.0, 4.599, -5.42], [-2.168, 9.198, -5.42], [-6.504, 9.198, -5.42], [-2.168, 3.066, -5.42], [-2.168, 7.665, -3.252], [-6.504, 7.665, -3.252], [-2.168, 1.533, -3.252], [-4.336, 6.132, -3.252], [-4.336, 12.264, -3.252], [0.0, 6.132, -3.252], [-4.336, 4.599, -1.084], [-4.336, 10.731, -1.084], [0.0, 4.599, -1.084], [-2.168, 9.198, -1.084], [-6.504, 9.198, -1.084], [-2.168, 3.066, -1.084], [-2.168, 7.665, 1.084], [-6.504, 7.665, 1.084], [-2.168, 1.533, 1.084], [-4.336, 6.132, 1.084], [4.336, 6.132, 1.084], [0.0, 6.132, 1.084], [-4.336, 4.599, 3.252], [-4.336, 10.731, 3.252], [0.0, 4.599, 3.252], [-2.168, 9.198, 3.252], [-6.504, 9.198, 3.252], [-2.168, 3.066, 3.252], [-2.168, 7.665, 5.42], [-6.504, 7.665, 5.42], [-2.168, 1.533, 5.42], [-4.336, 6.132, 5.42], [4.336, 6.132, 5.42], [0.0, 6.132, 5.42], [0.01, 4.506, 7.454], [-2.288, 3.19, 7.459], [-4.291, 10.778, 7.582], [-2.133, 9.189, 7.615], [-6.414, 9.183, 7.647], [-4.389, 4.713, 7.79], [-0.141, 6.428, 9.197], [0.007, 0.439, 9.395], [-2.276, 1.708, 9.705], [-2.642, 7.403, 9.733], [-6.614, 8.118, 10.08], [-2.712, 4.517, 10.522], [-5.042, 6.002, 10.836], [-0.737, 9.056, 11.59], [0.198, 5.376, 11.64], [-4.887, 11.542, 11.716], [-4.068, 8.713, 11.966], [1.686, 7.65, 12.951], [2.029, 3.431, 12.997], [-2.239, 6.73, 13.016], [-1.111, 3.726, 13.037], [0.43, 1.246, 13.128], [-3.708, 4.443, 13.14], [-5.279, 6.925, 13.173], [-2.496, 10.789, 13.2], [0.229, 5.553, 14.878], [-0.712, 8.77, 14.898], [3.567, 5.669, 14.916], [-4.066, 8.637, 14.956], [-0.266, 2.538, 15.428], [-6.759, 7.148, 15.452], [-4.558, 5.636, 15.464], [-2.405, 4.091, 15.492], [1.646, 7.529, 15.809], [2.165, 3.688, 15.824], [-2.129, 6.777, 15.848], [-2.66, 10.625, 15.919], [0.009, 0.601, 17.437], [-4.339, 3.685, 17.452], [-4.836, 7.563, 17.458], [-0.485, 4.492, 17.436], [1.92, 5.621, 17.86], [-2.41, 8.682, 17.891], [-4.587, 10.215, 17.882], [-0.241, 7.154, 17.864], [1.399, 2.589, 18.372], [-2.92, 5.654, 18.395], [-6.229, 5.59, 18.417], [-1.898, 2.515, 18.384], [-0.176, 0.361, 20.245], [-4.504, 3.429, 20.247], [-4.656, 7.798, 20.254], [-0.331, 4.736, 20.235], [2.549, 4.207, 20.215], [-1.775, 7.271, 20.246], [-3.039, 10.082, 20.245], [1.275, 7.028, 20.229], [-6.219, 5.606, 22.062], [-1.901, 2.527, 22.052], [1.374, 2.546, 21.998], [-2.933, 5.654, 22.095]]}, "structure_relaxed_in_r2scan": {"lattice_angstrom": [[4.336, 6.132, 0.0], [-8.672, 6.132, 0.0], [-0.154, 1.41, 39.824]], "species": ["Zr", "Zr", "Zr", "Zr", "Si", "Si", "Si", "Si", "Si", "Si", "Si", "Si", "Zr", "Zr", "Zr", "Zr", "Zr", "Zr", "Zr", "Zr", "Ga", "Sb", "Zr", "Ga", "Ga", "Sb", "Ga", "Sb", "Ga", "Ga", "Sb", "Sb", "Sb", "Ga", "Sb", "Sb", "Ga", "Ga", "Ga", "Sb", "Sb", "Sb", "Sb", "Ga", "Ga", "Ga", "Sb", "Sb", "Sb", "Ga", "Ga", "Ga", "Sb", "Sb", "Sb", "Ga", "Ga", "Ga", "Sb", "Sb", "Sb", "Ga", "Ga", "Ga", "Sb", "Sb", "Sb", "Ga", "Ga", "Ga", "Sb", "Sb", "Sb", "Ga", "Ga", "Ga", "Sb", "Ga", "Sb", "Ga", "Ga", "Sb", "Ga", "Ga", "Sb", "Sb", "Sb", "Zr", "Ga", "Sb", "Sb", "Sb", "Ga", "Zr", "Zr", "Zr", "Ga", "Si", "Si", "Si", "Zr", "Zr", "Zr", "Zr", "Zr", "Zr", "Zr", "Zr", "Zr", "Si", "Si", "Si", "Si", "Si", "Si", "Si", "Si", "Zr", "Zr", "Zr", "Zr", "Zr", "Zr", "Zr", "Zr", "Zr", "Zr", "Zr", "Zr", "Si", "Si", "Si", "Si", "Zr", "Zr", "Zr", "Zr"], "cartesian_positions_angstrom": [[-4.434, 8.821, -17.242], [2.074, 4.216, -17.265], [-2.276, 7.266, -17.198], [-0.105, 5.733, -17.156], [0.128, 8.41, -16.751], [-0.276, 3.032, -16.75], [-4.733, 6.203, -16.714], [-4.193, 11.5, -16.732], [-6.419, 8.324, -15.433], [-2.494, 9.223, -15.347], [1.877, 6.136, -15.259], [-1.991, 5.397, -15.097], [-2.245, 2.73, -14.873], [-4.429, 4.265, -14.764], [-6.638, 5.76, -14.583], [-0.123, 1.153, -14.525], [0.458, 4.165, -14.269], [-4.957, 10.292, -14.359], [-0.519, 7.359, -14.149], [-3.938, 7.292, -14.169], [-2.463, 9.627, -12.956], [-6.483, 8.31, -12.537], [-2.265, 4.661, -12.431], [-4.993, 5.343, -12.264], [-4.154, 11.947, -12.136], [-2.116, 1.628, -12.123], [0.323, 5.87, -11.923], [-2.151, 7.414, -11.571], [-6.45, 9.046, -9.916], [-2.182, 3.034, -9.817], [-4.39, 4.616, -9.796], [-4.318, 10.723, -9.787], [0.058, 4.52, -9.704], [-2.167, 9.168, -9.579], [2.158, 7.672, -7.624], [-6.51, 7.67, -7.62], [-4.338, 12.255, -7.608], [-4.367, 6.131, -7.582], [0.004, 6.116, -7.577], [-2.178, 7.606, -7.496], [-4.336, 4.599, -5.42], [-4.336, 10.731, -5.42], [0.0, 4.599, -5.42], [-2.168, 9.198, -5.42], [-6.504, 9.198, -5.42], [-2.168, 3.066, -5.42], [-2.168, 7.665, -3.252], [-6.504, 7.665, -3.252], [-2.168, 1.533, -3.252], [-4.336, 6.132, -3.252], [-4.336, 12.264, -3.252], [0.0, 6.132, -3.252], [-4.336, 4.599, -1.084], [-4.336, 10.731, -1.084], [0.0, 4.599, -1.084], [-2.168, 9.198, -1.084], [-6.504, 9.198, -1.084], [-2.168, 3.066, -1.084], [-2.168, 7.665, 1.084], [-6.504, 7.665, 1.084], [-2.168, 1.533, 1.084], [-4.336, 6.132, 1.084], [4.336, 6.132, 1.084], [0.0, 6.132, 1.084], [-4.336, 4.599, 3.252], [-4.336, 10.731, 3.252], [0.0, 4.599, 3.252], [-2.168, 9.198, 3.252], [-6.504, 9.198, 3.252], [-2.168, 3.066, 3.252], [-2.168, 7.665, 5.42], [-6.504, 7.665, 5.42], [-2.168, 1.533, 5.42], [-4.336, 6.132, 5.42], [4.336, 6.132, 5.42], [0.0, 6.132, 5.42], [0.039, 4.487, 7.439], [-2.286, 3.204, 7.432], [-4.298, 10.785, 7.58], [-2.13, 9.224, 7.597], [-6.406, 9.16, 7.648], [-4.369, 4.737, 7.764], [-0.114, 6.414, 9.181], [0.04, 0.442, 9.424], [-2.28, 1.736, 9.68], [-2.591, 7.419, 9.672], [-6.583, 8.139, 10.088], [-2.724, 4.581, 10.518], [-5.029, 6.021, 10.834], [-0.804, 9.122, 11.588], [0.14, 5.379, 11.675], [-4.92, 11.555, 11.738], [-4.024, 8.817, 11.959], [1.655, 7.639, 12.953], [2.009, 3.44, 13.014], [-2.243, 6.769, 13.026], [-1.102, 3.688, 13.08], [0.342, 1.289, 13.164], [-3.632, 4.408, 13.142], [-5.249, 6.981, 13.17], [-2.5, 10.861, 13.234], [0.232, 5.558, 14.904], [-0.739, 8.782, 14.915], [3.57, 5.645, 14.953], [-4.086, 8.655, 15.008], [-0.276, 2.534, 15.493], [-6.767, 7.154, 15.454], [-4.561, 5.652, 15.458], [-2.416, 4.108, 15.52], [1.638, 7.549, 15.832], [2.134, 3.684, 15.863], [-2.136, 6.77, 15.868], [-2.653, 10.634, 15.937], [0.005, 0.591, 17.468], [-4.355, 3.694, 17.479], [-4.838, 7.561, 17.488], [-0.488, 4.503, 17.474], [1.91, 5.63, 17.899], [-2.416, 8.682, 17.925], [-4.595, 10.212, 17.903], [-0.248, 7.164, 17.892], [1.399, 2.582, 18.422], [-2.929, 5.658, 18.451], [-6.237, 5.585, 18.439], [-1.905, 2.526, 18.429], [-0.202, 0.35, 20.264], [-4.527, 3.433, 20.272], [-4.64, 7.818, 20.274], [-0.318, 4.758, 20.265], [2.552, 4.206, 20.231], [-1.772, 7.274, 20.281], [-3.05, 10.099, 20.263], [1.261, 7.054, 20.256], [-6.224, 5.612, 22.061], [-1.914, 2.544, 22.054], [1.376, 2.552, 21.959], [-2.934, 5.664, 22.119]]}}], "notes_on_the_results": {"notes": ["at electron barriers under 0.20 eV the Fermi level is inside r²SCAN's own conduction band, whose electrons may hold the barrier up", "in its cell the two crystals have mixed, so the interface isn't abrupt: the barrier there is that of the mixed layer found, and not of the contact's own crystal and face, and the interface energy includes the heat of that reaction, as far as this thin cell and short search let it go", "the search could add or remove atoms at the chemical potentials given, as if from a reservoir, and the interface energy includes what that gained; had the two crystals been their only source, with pure elements left over, the same cells would give 1.13 J/m², or less if those elements reacted in turn", "the calculated gap is 0.2 to 0.4 eV narrower than the measured one"]}, "run_times": ["structure search with the learned potential PET-MAD (137 atoms): 726 s on 16 vCPUs (AMD EPYC).", "r²SCAN relaxation in our DFT code (137 atoms): 332 s on 16 vCPUs (AMD EPYC).", "r²SCAN single point in our DFT code (137 atoms): 545 s on 60 vCPUs (Intel Xeon)."]}